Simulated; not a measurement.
{"property": "migration barrier of a dopant or an impurity", "host": "YF3", "host_structure": "orthorhombic", "guest": "Si", "defect": "interstitial Si", "charge": 0, "unpaired_electrons": 0, "choice_of_charge": "A rough first look in r²SCAN tried the charges +4, +2 and 0. This one was taken as the lowest of those over part of the gap. It needn't be the stable one at a given Fermi level.", "definition": "The highest point of the lowest path that was found on which the guest can travel without end in at least one direction, counted from the defect's lowest form (a form is a relaxed local minimum), at a fixed charge and spin. As for diffusion in equilibrium, the path needn't pass through that form, though a guest that starts there has to get out of it first. The guest may take a host atom's site while that atom stays beside it (within 3.3 Å for the lowest form, unless the path has a lower one, and about 4.6 Å on the way, or 0.3 Å more in the larger cell). It leaves out the energy to form the defect, and any trapping at others.", "method": "Plane-wave PAW DFT in our DFT code, on the host's r²SCAN lattice, with the supercell fixed and all atoms free. Forms were relaxed from many starts and joined by climbing-image elastic bands, in r²SCAN at 420 eV, in 64 sites with one mean-value k-point. The search then went on from its low forms and hops in 256 sites with the Γ point. In all it took 148 relaxations and 113 bands in r²SCAN. r²SCAN's barrier is from single points on the deciding structures, at 520 eV with one mean-value k-point. HSE06's adds to each of those the change from r²SCAN to HSE06 in the 64-site cell, where both relaxed the forms and the bands. HSE06 had no search of its own. The barrier has no spin polarisation. Single points at 420 eV, with the searches' k-points, then tested the lowest form and the highest saddle against r²SCAN's triplet and, if that lay under 2.5 eV above, against a start with opposite spins. Warnings about magnetism can come from those. There is no zero-point, thermal, spin–orbit or added dispersion term.", "known_errors": "Against measured barriers of interstitials, r²SCAN missed 13 in covalent semiconductors, mostly silicon, by 0.11 eV on average (at worst 0.75 too low); 5 of H, Li and He in TiO₂, SnO₂ and In₂O₃ by 0.42 eV on average (at worst 1.15 too low); and 10 loosely measured ones, most in nitrides, by 0.43 eV on average (at worst 1.15 too low). HSE06 did about as well. None was of a halogen or in HfO₂, ZrO₂ or Al₂O₃, and a measured barrier can include trapping or be along a harder direction. The search can miss a lower form or path. A second one, with other random starts and twice the effort, moved 3 of 97 barriers by over 0.1 eV. VASP, on the same structures, came within 0.02 eV of 18 r²SCAN barriers of closed-shell defects in hosts with a gap, on average, and 0.11 at worst.", "migration_barrier_eV": {"r2SCAN": 0.5, "HSE06": 0.56}, "r2SCAN_barrier_is_for_travel": "along [0 1 0]", "directions": {"about": "These are r²SCAN's as relaxed, and those by extent count from form A. Directions and planes are in the conventional cell, and stand for their equivalents, which together may span more dimensions than one path does. All but the lowest had a lighter search, and so are upper bounds.", "r2SCAN_barriers_by_extent_of_travel_eV": {"along [0 1 0]": 0.5, "in all three dimensions": 0.94}}, "path": {"about": "Structures and energies here are r²SCAN's as relaxed, before the final single points, and energies count from form A. A letter stands for all of a form's copies by symmetry, and a hop may be taken either way. Up to five of the lowest forms are listed, with those on the path. Other atoms than those named may lie well off their sites.", "forms": {"A": {"r2SCAN_energy_eV": 0.0, "is": "Si between the sites. Nearest to the guest are 1 F at 1.79 Å and 2 F at 2.17 to 2.19 Å."}, "B": {"r2SCAN_energy_eV": 0.3, "is": "Si between the sites. Nearest to the guest are 3 F at 1.98 to 2.07 Å and 1 F at 2.28 Å."}, "C": {"r2SCAN_energy_eV": 0.35, "is": "Si between the sites, with a displaced F atom 3.1 Å from it. Nearest to the guest are 2 F at 1.76 to 1.79 Å."}, "D": {"r2SCAN_energy_eV": 0.42, "is": "Si between the sites. Nearest to the guest are 3 F at 1.86 to 2.19 Å."}, "E": {"r2SCAN_energy_eV": 0.52, "is": "Si between the sites, with a displaced F atom 1.7 Å from it. Nearest to the guest are 3 F at 1.69 to 2.03 Å."}}, "hops": [{"hop": 1, "between": ["B", "A"], "largest_moves": "Si by 1.9 Å", "r2SCAN_energies_along_it_eV": [0.3, 0.36, 0.46, 0.5, 0.23, 0.07, 0.0], "is_the_highest": true}], "a_sequence_of_hops_that_repeats": [1, 1], "at_the_highest_saddle": "Nearest to the guest are 1 F at 1.79 Å and 1 F at 2.12 Å."}, "r2SCAN_as_relaxed_by_sites_in_the_supercell_eV": {"64": 0.3, "256": 0.5, "64, for the larger cell's form and saddle": 0.4}, "structures": {"about": "The cells are the host's r²SCAN ones. The atoms are those within 4.5 Å of the guest, in Å from it, as r²SCAN relaxed them. The saddle needn't lie beside the lowest form.", "space_group": "Pnma (62)", "conventional_cell_ang": [[6.374, 0.0, 0.0], [0.0, 6.862, 0.0], [0.0, 0.0, 4.377]], "supercell_ang": [[12.748, 0.0, -8.754], [-12.748, 0.0, -8.754], [0.0, 13.723, 8.754]], "lowest_form": ["Si 0.00 0.00 0.00", "F -1.62 0.04 -0.77", "F 1.49 1.36 0.79", "F 1.52 -1.36 0.81", "Y 0.04 0.01 -2.64", "Y 0.18 0.00 2.64", "F 0.22 2.18 -1.58", "F 0.22 -2.18 -1.58", "F -1.94 1.29 1.94", "F -1.94 -1.29 1.94", "F 2.41 0.00 -1.90", "Y 3.27 0.00 0.28", "Y -3.29 0.00 0.61", "F -0.66 -3.38 0.52", "F -0.67 3.39 0.52", "F -1.87 -1.34 -2.76", "F -1.87 1.36 -2.78", "F 0.23 -2.22 2.88", "F 0.23 2.22 2.88", "F 2.37 0.01 2.79", "F -2.98 -2.15 -0.36", "F -2.99 2.17 -0.36", "Y 1.54 -3.46 -0.17", "Y 1.53 3.47 -0.17", "F 3.43 2.17 -0.47", "F 3.43 -2.16 -0.47", "Y -1.68 -3.42 -1.81", "Y -1.69 3.42 -1.81", "F 1.33 -1.30 -3.85", "F 1.34 1.31 -3.86", "F -1.09 0.00 4.36", "F -4.20 0.00 -1.61"], "highest_saddle": ["Si 0.00 0.00 0.00", "F -1.00 -1.27 0.77", "F -1.59 0.50 -1.30", "F 2.17 0.53 -0.58", "F -0.08 2.49 -0.33", "Y 0.81 -1.08 -2.31", "F 1.87 -2.19 -0.51", "Y 0.50 -0.93 2.75", "F -2.60 1.13 0.78", "F 0.65 1.20 -2.65", "F 1.00 1.55 2.35", "F -1.37 -2.18 -1.66", "Y -2.91 -1.07 -0.30", "F -1.37 0.34 2.93", "Y 2.12 2.54 0.48", "Y -1.15 2.43 2.05", "F 2.67 -0.88 1.94", "F 0.71 -3.03 1.75", "Y -1.18 2.51 -2.38", "Y 3.76 -0.94 -0.11", "F -1.40 -2.29 2.95", "F 2.99 -0.99 -2.51", "F -2.57 -3.17 0.58", "F -0.55 -0.97 -4.03", "F 0.75 -3.26 -2.60", "F 0.68 3.85 1.70", "F 4.02 1.23 0.72", "F -3.72 -1.04 1.85", "F 3.03 2.59 -1.71", "F -0.22 -4.36 -0.27", "F -2.43 3.71 0.60"]}, "warnings_in_any_run_including_those_set_aside": {"cutoff_below_recommended": "The cutoff of 420 eV is below the recommended 500 eV.", "changed_orbitals": "An atom's p, d or f electrons moved to other orbitals or atoms between two SCF runs.", "neb_end_point": "The last end point is at least 0.032 eV higher than another geometry on the same side of the energy maximum, so the barrier from this end point is underestimated.", "neb_electronic_states": "The barrier may be based on energies from two different electronic states.", "lost_moment": "An atom or the cell lost its initial magnetic moment."}, "run_times": ["a first look at one charge, with several r²SCAN relaxations side by side, in our DFT code (65 atoms): 154 s on 16 vCPUs (AMD EPYC).", "a stretch of the search, which is many r²SCAN relaxations and elastic bands, in our DFT code, 4 runs (65 to 257 atoms): 525 to 6,512 s each on 16 vCPUs (AMD EPYC).", "r²SCAN single point, in our DFT code, 2 runs (65 atoms): 11 to 12 s each on 16 vCPUs (AMD EPYC).", "r²SCAN single point, at the higher cutoff and on the finer mesh, in our DFT code, 3 runs (257 atoms): 73 to 108 s each on 16 vCPUs (AMD EPYC).", "relaxations in r²SCAN and then in HSE06, in our DFT code (65 atoms): 57 s on 16 vCPUs (AMD EPYC).", "elastic bands in r²SCAN and then in HSE06, with their ends' relaxations, in our DFT code, 2 runs (65 atoms): 312 to 330 s each on 16 vCPUs (AMD EPYC).", "HSE06 single point, in our DFT code (65 atoms): 28 s on 16 vCPUs (AMD EPYC).", "r²SCAN single points that test a closed shell against spin-polarised states, in our DFT code (257 atoms): 324 s on 16 vCPUs (AMD EPYC).", "r²SCAN and HSE06 single points that test a closed shell against spin-polarised states, in our DFT code, 2 runs (65 atoms): 233 to 241 s each on 16 vCPUs (AMD EPYC)."]}